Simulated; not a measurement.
{"formula": "CaMg3SiN4", "space_group": "I4_1/a", "property": "point defect", "of": {"defect": "O on N's site", "site": ["N", "16f", 0.0877, 0.4226, 0.1843]}, "method": {"name": "HSE06 supercell at one k-point, with the atoms held where r²SCAN left them after a search in PBEsol, and corrected for its size", "program": "VASP 6.6.1, with our DFT code for the band gap and the permittivities, and pydefect 0.10.1 for the correction"}, "notes": ["Only the nearest neighbours are listed, so longer bonds may be left out.", "The remaining notes are on the crystal's structure and ground state.", "The gap in r²SCAN is typically 20 to 30% too narrow, by our tests."], "caution": "Some of these results are doubtful; see the notes after them.", "values": {"host_band_gap_eV": 3.7, "stable_charges": [1, 0, -1], "transition_levels": [{"charges": "+1/0", "above_valence_band_eV": 3.37, "below_conduction_band_eV": 0.33}, {"charges": "0/-1", "above_valence_band_eV": 3.49, "below_conduction_band_eV": 0.21}]}, "structure": {"origin_choice": 2, "cell": {"a": 11.376, "c": 13.413}, "sites": [["Ca", "16f", 0.2255, 0.0148, 0.4037], ["Mg", "16f", 0.0067, 0.3841, 0.3221], ["Mg", "16f", 0.0155, 0.0886, 0.0605], ["Mg", "16f", 0.0294, 0.094, 0.5612], ["Si", "16f", 0.0399, 0.0693, 0.8032], ["N", "16f", 0.0398, 0.3992, 0.9137], ["N", "16f", 0.0539, 0.4289, 0.699], ["N", "16f", 0.0877, 0.4226, 0.1843], ["N", "16f", 0.0992, 0.42, 0.4537]], "relaxed_in": "r²SCAN", "starting_structure": "a measured one from the Crystallography Open Database"}, "ground_state": {"method": "r²SCAN", "program": "our DFT code", "energy_above_hull_meV_per_atom": 0, "magnetic_order": "none"}, "notes_on_the_results": {"notes": ["Charges from +1 to −1 were calculated, in a supercell of 72 atoms whose images lie 10.5 Å apart. There, at one mean-value k-point, away from Γ, VASP relaxed 13 defect structures with PBEsol, and then, with r²SCAN, the best at each charge that the defect held. A relaxation stops, often at its first step in the second functional, once it is predicted to gain under 4 meV more in the first or 8 meV in the second, and that gain is counted. One that runs out of steps may have up to 50 meV left. The size correction (after Kumagai and Oba) uses a static permittivity of 12.6 to 15.0 by axis. Of three sites it is on the one that is lowest at a charge of +1, by 0.04 and 0.06 eV in PBEsol. Its other charges were started only there, and on another site its levels may differ. Of the four sites that N has, only three were calculated.", "VASP then ran HSE06 on three of the defect's structures and on the perfect cell, with the atoms held. Those are the states that were stable in r²SCAN or might become so, and the hybrid hasn't tested any other charge. The valence-band top is the perfect cell's highest level, moved by r²SCAN's step from its k-point to the true top, and the gap of 3.7 eV is HSE06's by our DFT code.", "As the Fermi level rises through the gap, the defect's charge goes from +1 to 0, then −1. (+1/0) lies 3.37 eV above the valence-band top and 0.33 eV below the conduction-band bottom. (0/−1) lies 3.49 eV above the valence-band top and 0.21 eV below the conduction-band bottom.", "Counting from the valence-band top, the study from r²SCAN's energies, in the same gap, has (+1/0) at 3.37 eV; (0/−1) at 3.62 eV.", "At a charge of +1, it has 1 Si at 1.80 Å, 3 Mg at 1.99 to 2.15 Å and 1 Ca at 2.72 Å, where N had 1 Si at 1.76 Å, 3 Mg at 1.97 to 2.11 Å and 1 Ca at 2.53 Å. At a charge of 0, with one unpaired electron and 65% of the atoms' spin on three N, one O and two Mg, it has 1 Si at 1.76 Å, 3 Mg at 2.03 to 2.17 Å and 1 Ca at 2.53 Å, where N had 1 Si at 1.76 Å, 3 Mg at 1.97 to 2.11 Å and 1 Ca at 2.53 Å. At a charge of −1, it has 1 Si at 1.74 Å, 3 Mg at 2.08 to 2.26 Å and 1 Ca at 2.44 Å, where N had 1 Si at 1.76 Å, 3 Mg at 1.97 to 2.11 Å and 1 Ca at 2.53 Å, and lies 0.3 Å off the site.", "The charge 0 is stable by only 0.06 eV, which is within this method's error, so it may not be stable at all. HSE06 often makes so wide a gap too narrow, by a few tenths of an eV or, in the widest, by over 2 eV, so levels may lie further from one edge or both than is given, and one just inside the true gap may be missed."], "on_the_method": {"known_error": "Twenty donors' levels were 0.13 eV from measured ones on average, but the eight deeper than 0.1 eV were 0.3 off and the worst 1.2."}}, "run_times": {"this_property": ["Our DFT code, r²SCAN single point (72 atoms, 16 k-points): 9 s on 16 vCPUs (AMD EPYC).", "Our DFT code, HSE06 single point with band energies (72 atoms, 2×2×2 k-mesh, bands at 1 k-point): 2.9 min on 32 vCPUs (AMD EPYC).", "Our DFT code, r²SCAN single point with band energies (72 atoms, 3×3×3 k-mesh, bands at 4 k-points): 15 s on 16 vCPUs (AMD EPYC).", "Our DFT code, r²SCAN DFPT Γ-point phonons, permittivity and Born charges with their ground state (72 atoms, 16 k-points, further k-points of its own for the field's response): 6.1 min on 16 vCPUs (AMD EPYC).", "pydefect, finite-size charge corrections, 14 runs: 2 to 3 s each on 4 vCPUs, summing to 29 s.", "Its runs, timed or not, include those on the perfect crystal, and the semilocal search for the defect's structures."]}}